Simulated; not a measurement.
{"material": "amorphous Sc₀.₉Hf₀.₁O₁.₅₅ on InP", "family": "amorphous insulators on silicon, germanium and other cubic channels", "design": {"channel": "InP", "host": "Sc", "guest": "Hf", "share": 0.1, "nitrogen": 0}, "what": "one periodic stack of amorphous Sc₀.₉Hf₀.₁O₁.₅₅ and InP(001), with two interfaces", "formula": "Hf6In48Sc52O102P40", "method": "A stack is periodic, with two abrupt interfaces on InP(001), and has no native oxide, interlayer, hydrogen or fixed charge. Both of the channel's faces end in In. The insulator has just enough extra anions to take the electrons of the faces' cut bonds. The insulator was melted and quenched between the faces by the learned potential PET-MAD, with every mass set to 25 u, under restraints that keep the channel whole, its back bonds free of anions, the anions apart and the film unpolarised. Then r²SCAN relaxed it for up to about eight steps at one k-point, with the channel's inner planes held, and lined up the two sides by the potentials at their atoms. The insulator's edges are medians over 6 cells of the glass alone, which PET-MAD quenched and r²SCAN relaxed. They are from PBE0 with 1/ε∞ of exact exchange, in one snapshot of PET-MAD's zero-point and 300 K vibrations. The channel's edges are HSE06's at r²SCAN's lattice, with the valence edge raised as spin–orbit coupling raises r²SCAN's. The code is our DFT code, but for the channel's lattice and spin–orbit shift and the glass's ε∞, which are VASP's.", "check_against_measurements": {"summary": "This method failed its check, against internal photoemission from one group on 12 channels and photoemission from seven groups on silicon. Between channels, a change in the insulator's conduction edge over the channel's valence edge was 0.68 eV off (root mean square), where 0.5 was allowed and predicting no change gives 0.70. A change of insulator was 0.69 eV off for electrons, against 0.64, and 0.87 for holes, against 0.92. Without silica, both were about twice as far off as predicting no change. Against internal photoemission, the conduction edges of insulators other than silica lay 0.5 eV too low on silicon, on average, and 0.5 eV too high on germanium. Barriers for holes were 0.7 eV too high on average, and Al₂O₃'s and HfO₂'s on silicon 0.9 to 2.3 eV too high. Nine of the alloy channels weren't compared, SiGe among them. The channel's gap, which the barrier for electrons subtracts, is unchecked, as are the density, the permittivity and the bonds.", "properties": {}}, "caveats": ["The potential feels no long-range field, and it sets where the ions near the interface end up, and so the interface's dipole. Melting eight pairs again in r²SCAN moved their mean barriers by up to 0.7 eV, and the standard errors leave that out.", "A stack has a gap if r²SCAN gives it over 0.3 eV at its one k-point. The others are averaged in, and the mean is unsound if they are the majority.", "By our own rule, a cell is partly crystallised if its cations' strongest Bragg peak is over half a perfect crystal's. Glassy ones have 0.15 to 0.4 of it, and some lie between.", "The hybrid's gaps of these glasses can miss those of real films by about 2 eV either way. Silica's is 9.9 eV against a measured 8.9 (Afanas'ev and Stesmans, 2000)."], "this_stack": {"electron_barrier_ev": 2.45, "hole_barrier_ev": 2.067, "r2scan_gap_at_one_k_point_ev": 1.589}, "mean_of_all_stacks": {"electron_barrier_ev": 2.581, "hole_barrier_ev": 1.937, "percent_with_a_gap": 100.0}, "partly_crystallised": false, "strongest_bragg_peak_of_the_cations": 0.227, "mean_atom_of_the_channel_faces": {"bonds_to_insulator_anions": 2.312, "bonds_to_insulator_cations": 0.312, "bonds_along_the_face": 0.0, "share_with_under_four_bonds": 0.0}, "largest_force_left_ev_angstrom": 0.058, "quench_ps": 13.8, "structure_from_learned_potential": {"lattice_angstrom": [[11.81, 0.0, 0.0], [0.0, 11.81, 0.0], [0.0, 0.0, 33.669]], "sites_fractional": [["In", 0.068, 0.0358, 0.4452], ["In", 0.2555, 0.2809, 0.43], ["In", 0.0088, 0.5553, 0.4507], ["In", 0.2504, 0.7411, 0.4347], ["In", 0.4962, 0.0391, 0.4453], ["In", 0.7581, 0.2234, 0.4488], ["In", 0.489, 0.4674, 0.4343], ["In", 0.7424, 0.7682, 0.4452], ["P", 0.1148, 0.4049, 0.3961], ["P", 0.3715, 0.1334, 0.3931], ["P", 0.1317, 0.8793, 0.3949], ["P", 0.379, 0.6153, 0.3933], ["P", 0.6392, 0.3603, 0.3968], ["P", 0.8943, 0.1225, 0.3997], ["P", 0.6153, 0.8905, 0.4013], ["P", 0.8662, 0.6352, 0.3985], ["In", 0.0018, 0.2578, 0.3534], ["In", 0.252, 0.0008, 0.3495], ["In", 0.9975, 0.7519, 0.3523], ["In", 0.249, 0.501, 0.3489], ["In", 0.5064, 0.2534, 0.3501], ["In", 0.7569, 0.0053, 0.3541], ["In", 0.5037, 0.7536, 0.3528], ["In", 0.7522, 0.4999, 0.3528], ["P", 0.125, 0.125, 0.3069], ["P", 0.375, 0.375, 0.3069], ["P", 0.125, 0.625, 0.3069], ["P", 0.375, 0.875, 0.3069], ["P", 0.625, 0.125, 0.3069], ["P", 0.875, 0.375, 0.3069], ["P", 0.625, 0.625, 0.3069], ["P", 0.875, 0.875, 0.3069], ["In", 0.0, 0.0, 0.2631], ["In", 0.25, 0.25, 0.2631], ["In", 0.0, 0.5, 0.2631], ["In", 0.25, 0.75, 0.2631], ["In", 0.5, 0.0, 0.2631], ["In", 0.75, 0.25, 0.2631], ["In", 0.5, 0.5, 0.2631], ["In", 0.75, 0.75, 0.2631], ["P", 0.125, 0.375, 0.2192], ["P", 0.375, 0.125, 0.2192], ["P", 0.125, 0.875, 0.2192], ["P", 0.375, 0.625, 0.2192], ["P", 0.625, 0.375, 0.2192], ["P", 0.875, 0.125, 0.2192], ["P", 0.625, 0.875, 0.2192], ["P", 0.875, 0.625, 0.2192], ["In", 0.0, 0.25, 0.1754], ["In", 0.25, 0.0, 0.1754], ["In", 0.0, 0.75, 0.1754], ["In", 0.25, 0.5, 0.1754], ["In", 0.5, 0.25, 0.1754], ["In", 0.75, 0.0, 0.1754], ["In", 0.5, 0.75, 0.1754], ["In", 0.75, 0.5, 0.1754], ["P", 0.125, 0.125, 0.1315], ["P", 0.375, 0.375, 0.1315], ["P", 0.125, 0.625, 0.1315], ["P", 0.375, 0.875, 0.1315], ["P", 0.625, 0.125, 0.1315], ["P", 0.875, 0.375, 0.1315], ["P", 0.625, 0.625, 0.1315], ["P", 0.875, 0.875, 0.1315], ["In", 0.9991, 0.9981, 0.0847], ["In", 0.2425, 0.2539, 0.0875], ["In", 0.9938, 0.5067, 0.0839], ["In", 0.2448, 0.7498, 0.0869], ["In", 0.5015, 0.0007, 0.0896], ["In", 0.7479, 0.2536, 0.0873], ["In", 0.491, 0.5098, 0.0894], ["In", 0.7566, 0.7529, 0.0844], ["P", 0.1126, 0.3681, 0.0406], ["P", 0.3764, 0.1269, 0.0479], ["P", 0.123, 0.8663, 0.0383], ["P", 0.3622, 0.6195, 0.042], ["P", 0.6252, 0.3946, 0.0474], ["P", 0.8638, 0.1228, 0.0403], ["P", 0.625, 0.8859, 0.0424], ["P", 0.8884, 0.6443, 0.0348], ["In", 0.9727, 0.2555, 0.9958], ["In", 0.277, 0.9793, 0.0055], ["In", 0.0554, 0.7386, 0.9743], ["In", 0.2491, 0.4784, 0.9958], ["In", 0.4908, 0.272, 0.0096], ["In", 0.7096, 0.036, 0.9949], ["In", 0.4872, 0.7595, 0.0052], ["In", 0.7213, 0.544, 0.004], ["Sc", 0.3055, 0.878, 0.5194], ["O", 0.0266, 0.0093, 0.7047], ["O", 0.7027, 0.229, 0.6356], ["Sc", 0.9767, 0.5344, 0.5842], ["Sc", 0.4971, 0.699, 0.512], ["Sc", 0.1307, 0.5402, 0.7323], ["O", 0.3835, 0.7353, 0.8038], ["Sc", 0.1008, 0.5464, 0.9042], ["O", 0.6306, 0.1198, 0.4723], ["O", 0.8196, 0.1491, 0.5727], ["O", 0.2588, 0.2315, 0.809], ["Sc", 0.4353, 0.5789, 0.6049], ["O", 0.6598, 0.7542, 0.5015], ["Hf", 0.7334, 0.9145, 0.7917], ["O", 0.5552, 0.4685, 0.6263], ["O", 0.4609, 0.8443, 0.5518], ["O", 0.6781, 0.6403, 0.7717], ["O", 0.7545, 0.7092, 0.5981], ["Sc", 0.9272, 0.5826, 0.6749], ["Sc", 0.6231, 0.1775, 0.9213], ["O", 0.9893, 0.2198, 0.6317], ["O", 0.7539, 0.6036, 0.6821], ["O", 0.6719, 0.8441, 0.738], ["Hf", 0.7348, 0.5171, 0.8096], ["Sc", 0.2646, 0.7943, 0.7519], ["O", 0.9875, 0.6463, 0.5399], ["O", 0.3543, 0.4617, 0.8299], ["Hf", 0.0129, 0.8129, 0.5134], ["O", 0.906, 0.3486, 0.9504], ["O", 0.2069, 0.9718, 0.4845], ["Sc", 0.2062, 0.0721, 0.8341], ["Sc", 0.2424, 0.4029, 0.6665], ["O", 0.0414, 0.2878, 0.8426], ["Sc", 0.5457, 0.2101, 0.5167], ["O", 0.0918, 0.8547, 0.76], ["O", 0.6276, 0.3299, 0.895], ["O", 0.9027, 0.6005, 0.8165], ["O", 0.5129, 0.8923, 0.8842], ["Sc", 0.9214, 0.0849, 0.5317], ["O", 0.0806, 0.4089, 0.7691], ["O", 0.8702, 0.8272, 0.7726], ["O", 0.5943, 0.433, 0.8145], ["Sc", 0.3743, 0.8297, 0.667], ["Sc", 0.0538, 0.8374, 0.697], ["O", 0.6737, 0.3309, 0.4963], ["O", 0.608, 0.9427, 0.6044], ["O", 0.25, 0.9264, 0.7022], ["O", 0.7427, 0.7494, 0.9125], ["Sc", 0.6364, 0.6168, 0.9193], ["Sc", 0.7864, 0.7239, 0.7271], ["Sc", 0.4587, 0.0037, 0.5837], ["O", 0.8887, 0.2132, 0.4957], ["O", 0.3978, 0.8814, 0.973], ["O", 0.4169, 0.7729, 0.7231], ["Sc", 0.2025, 0.2955, 0.7577], ["Sc", 0.8653, 0.6992, 0.8701], ["O", 0.2202, 0.1661, 0.7189], ["O", 0.555, 0.1484, 0.5738], ["Sc", 0.1248, 0.0463, 0.9211], ["O", 0.0374, 0.162, 0.9477], ["O", 0.489, 0.358, 0.5477], ["O", 0.1536, 0.066, 0.6262], ["O", 0.9987, 0.6975, 0.9111], ["O", 0.964, 0.6149, 0.7348], ["O", 0.1412, 0.5403, 0.5876], ["Sc", 0.987, 0.0525, 0.6506], ["Sc", 0.2735, 0.0965, 0.6661], ["O", 0.8307, 0.053, 0.805], ["Sc", 0.5848, 0.3116, 0.6027], ["O", 0.2023, 0.1759, 0.8854], ["O", 0.4639, 0.1283, 0.9198], ["O", 0.5004, 0.566, 0.89], ["O", 0.1491, 0.5893, 0.9623], ["Sc", 0.0018, 0.7128, 0.7842], ["O", 0.3786, 0.3573, 0.4669], ["O", 0.094, 0.4955, 0.674], ["Sc", 0.8867, 0.2182, 0.8272], ["O", 0.2637, 0.2549, 0.6383], ["O", 0.7743, 0.8531, 0.8451], ["Sc", 0.7979, 0.403, 0.9054], ["Sc", 0.8913, 0.8177, 0.6208], ["Sc", 0.0719, 0.3197, 0.5106], ["O", 0.1719, 0.4616, 0.5047], ["Sc", 0.1576, 0.022, 0.7443], ["O", 0.5664, 0.6224, 0.5629], ["O", 0.0762, 0.0796, 0.793], ["O", 0.8977, 0.7759, 0.6839], ["O", 0.9133, 0.8559, 0.5586], ["Hf", 0.2307, 0.3406, 0.8546], ["O", 0.5296, 0.5497, 0.4857], ["O", 0.1477, 0.4975, 0.845], ["O", 0.1727, 0.7029, 0.7009], ["O", 0.9528, 0.4184, 0.4814], ["O", 0.562, 0.8907, 0.802], ["O", 0.2636, 0.4203, 0.724], ["O", 0.11, 0.8815, 0.9396], ["O", 0.0677, 0.989, 0.8645], ["Sc", 0.3209, 0.2305, 0.9299], ["Sc", 0.6797, 0.8904, 0.8937], ["O", 0.2195, 0.6828, 0.8773], ["O", 0.7779, 0.5347, 0.5265], ["O", 0.169, 0.8022, 0.546], ["O", 0.2693, 0.0709, 0.9524], ["Sc", 0.9944, 0.4476, 0.8209], ["O", 0.7046, 0.0201, 0.9318], ["O", 0.3716, 0.7729, 0.4786], ["O", 0.4151, 0.1002, 0.5], ["Sc", 0.6148, 0.4747, 0.5305], ["O", 0.0046, 0.7909, 0.8384], ["Sc", 0.1154, 0.8177, 0.8837], ["O", 0.6241, 0.1892, 0.9799], ["Sc", 0.4082, 0.8876, 0.8311], ["O", 0.597, 0.6537, 0.9772], ["Sc", 0.0133, 0.2906, 0.9057], ["O", 0.2903, 0.9467, 0.8738], ["O", 0.993, 0.6607, 0.6273], ["O", 0.287, 0.9561, 0.7917], ["O", 0.8378, 0.3749, 0.8074], ["O", 0.1661, 0.3812, 0.9127], ["O", 0.3448, 0.5747, 0.5469], ["O", 0.7153, 0.3761, 0.5745], ["O", 0.8818, 0.7468, 0.4824], ["O", 0.8609, 0.4717, 0.629], ["O", 0.7394, 0.5588, 0.8674], ["O", 0.9561, 0.4641, 0.8855], ["Hf", 0.2782, 0.6107, 0.8286], ["Sc", 0.1759, 0.6109, 0.5351], ["Sc", 0.9803, 0.9519, 0.8123], ["Sc", 0.8312, 0.3691, 0.5205], ["O", 0.2603, 0.778, 0.626], ["Sc", 0.8496, 0.2969, 0.609], ["O", 0.388, 0.9891, 0.6393], ["O", 0.9693, 0.9665, 0.49], ["O", 0.0459, 0.8846, 0.6357], ["Sc", 0.2408, 0.1176, 0.5174], ["Sc", 0.5902, 0.7821, 0.5917], ["O", 0.3573, 0.3424, 0.9753], ["Sc", 0.7073, 0.5538, 0.629], ["Sc", 0.5412, 0.7559, 0.763], ["Sc", 0.1688, 0.6357, 0.6401], ["O", 0.3117, 0.5353, 0.6422], ["O", 0.8398, 0.981, 0.6341], ["Sc", 0.1319, 0.2186, 0.5978], ["O", 0.1453, 0.1949, 0.4701], ["O", 0.7262, 0.4971, 0.9459], ["O", 0.1779, 0.6477, 0.7812], ["Sc", 0.7148, 0.0745, 0.61], ["O", 0.1195, 0.6851, 0.4746], ["O", 0.8483, 0.2383, 0.8817], ["O", 0.3797, 0.3168, 0.8838], ["O", 0.9671, 0.3619, 0.5618], ["Hf", 0.5055, 0.4214, 0.8638], ["Sc", 0.3995, 0.9697, 0.9203], ["O", 0.0748, 0.1336, 0.5474], ["Sc", 0.3303, 0.4095, 0.5237], ["O", 0.29, 0.0041, 0.5621], ["Sc", 0.1831, 0.9055, 0.6002], ["Sc", 0.7988, 0.6959, 0.5343], ["O", 0.234, 0.2782, 0.545], ["O", 0.4908, 0.7233, 0.6332]]}, "structure_after_r2scan": {"lattice_angstrom": [[11.81, 0.0, 0.0], [0.0, 11.81, 0.0], [0.0, 0.0, 33.669]], "sites_fractional": [["In", 0.0496, 0.0354, 0.443], ["In", 0.2567, 0.2734, 0.4302], ["In", 0.9874, 0.5794, 0.4651], ["In", 0.2548, 0.7403, 0.4354], ["In", 0.4945, 0.0288, 0.4446], ["In", 0.752, 0.225, 0.4481], ["In", 0.4853, 0.4643, 0.4353], ["In", 0.7548, 0.7671, 0.4437], ["P", 0.1135, 0.3996, 0.3982], ["P", 0.3736, 0.1283, 0.3929], ["P", 0.1315, 0.8792, 0.3962], ["P", 0.3765, 0.6115, 0.3934], ["P", 0.637, 0.3612, 0.3971], ["P", 0.8879, 0.1257, 0.3984], ["P", 0.618, 0.8865, 0.4014], ["P", 0.8709, 0.6286, 0.3994], ["In", 0.0058, 0.2594, 0.3536], ["In", 0.2504, 0.9997, 0.3496], ["In", 0.9978, 0.7503, 0.3532], ["In", 0.2437, 0.4945, 0.3498], ["In", 0.5053, 0.2527, 0.3503], ["In", 0.755, 0.0039, 0.3538], ["In", 0.5027, 0.751, 0.3532], ["In", 0.7518, 0.4994, 0.3531], ["P", 0.125, 0.125, 0.3069], ["P", 0.375, 0.375, 0.3069], ["P", 0.125, 0.625, 0.3069], ["P", 0.375, 0.875, 0.3069], ["P", 0.625, 0.125, 0.3069], ["P", 0.875, 0.375, 0.3069], ["P", 0.625, 0.625, 0.3069], ["P", 0.875, 0.875, 0.3069], ["In", 0.0, 0.0, 0.2631], ["In", 0.25, 0.25, 0.2631], ["In", 0.0, 0.5, 0.2631], ["In", 0.25, 0.75, 0.2631], ["In", 0.5, 0.0, 0.2631], ["In", 0.75, 0.25, 0.2631], ["In", 0.5, 0.5, 0.2631], ["In", 0.75, 0.75, 0.2631], ["P", 0.125, 0.375, 0.2192], ["P", 0.375, 0.125, 0.2192], ["P", 0.125, 0.875, 0.2192], ["P", 0.375, 0.625, 0.2192], ["P", 0.625, 0.375, 0.2192], ["P", 0.875, 0.125, 0.2192], ["P", 0.625, 0.875, 0.2192], ["P", 0.875, 0.625, 0.2192], ["In", 0.0, 0.25, 0.1754], ["In", 0.25, 0.0, 0.1754], ["In", 0.0, 0.75, 0.1754], ["In", 0.25, 0.5, 0.1754], ["In", 0.5, 0.25, 0.1754], ["In", 0.75, 0.0, 0.1754], ["In", 0.5, 0.75, 0.1754], ["In", 0.75, 0.5, 0.1754], ["P", 0.125, 0.125, 0.1315], ["P", 0.375, 0.375, 0.1315], ["P", 0.125, 0.625, 0.1315], ["P", 0.375, 0.875, 0.1315], ["P", 0.625, 0.125, 0.1315], ["P", 0.875, 0.375, 0.1315], ["P", 0.625, 0.625, 0.1315], ["P", 0.875, 0.875, 0.1315], ["In", 0.0013, 0.9949, 0.0846], ["In", 0.2445, 0.2513, 0.0873], ["In", 0.9967, 0.5037, 0.0835], ["In", 0.2455, 0.7481, 0.0866], ["In", 0.5029, 0.9989, 0.0894], ["In", 0.7499, 0.2504, 0.0872], ["In", 0.493, 0.5068, 0.0889], ["In", 0.7581, 0.7508, 0.0844], ["P", 0.1121, 0.3615, 0.0401], ["P", 0.3768, 0.1233, 0.0472], ["P", 0.1206, 0.8607, 0.0378], ["P", 0.3586, 0.6112, 0.0418], ["P", 0.6264, 0.3899, 0.047], ["P", 0.8618, 0.1152, 0.0406], ["P", 0.6237, 0.8793, 0.0424], ["P", 0.8897, 0.6408, 0.034], ["In", 0.9725, 0.245, 0.9958], ["In", 0.2781, 0.9717, 0.0061], ["In", 0.0489, 0.7264, 0.9743], ["In", 0.2476, 0.4688, 0.9944], ["In", 0.4923, 0.2677, 0.0088], ["In", 0.708, 0.028, 0.9947], ["In", 0.4857, 0.7499, 0.0061], ["In", 0.7223, 0.5383, 0.0034], ["Sc", 0.3076, 0.8684, 0.5217], ["O", 0.0254, 0.0001, 0.7051], ["O", 0.7014, 0.2242, 0.634], ["Sc", 0.9807, 0.5234, 0.5835], ["Sc", 0.514, 0.7086, 0.509], ["Sc", 0.1244, 0.5265, 0.7322], ["O", 0.3781, 0.7196, 0.804], ["Sc", 0.0944, 0.5325, 0.9039], ["O", 0.6235, 0.1202, 0.4711], ["O", 0.8123, 0.1472, 0.5704], ["O", 0.2546, 0.2195, 0.8091], ["Sc", 0.4333, 0.5748, 0.6046], ["O", 0.6763, 0.7584, 0.5007], ["Hf", 0.7296, 0.8973, 0.7911], ["O", 0.5538, 0.4631, 0.6238], ["O", 0.4656, 0.8405, 0.5515], ["O", 0.6745, 0.6235, 0.771], ["O", 0.7582, 0.7025, 0.5966], ["Sc", 0.9253, 0.5729, 0.6734], ["Sc", 0.6209, 0.1644, 0.9213], ["O", 0.9861, 0.2104, 0.6311], ["O", 0.752, 0.5922, 0.6794], ["O", 0.6661, 0.8271, 0.7375], ["Hf", 0.7293, 0.5003, 0.8093], ["Sc", 0.2598, 0.7811, 0.7518], ["O", 0.9937, 0.6282, 0.536], ["O", 0.3488, 0.4478, 0.8304], ["Hf", 0.0331, 0.8244, 0.5115], ["O", 0.9021, 0.3357, 0.9505], ["O", 0.1743, 0.9442, 0.4926], ["Sc", 0.2041, 0.0581, 0.834], ["Sc", 0.242, 0.3963, 0.6664], ["O", 0.0351, 0.2713, 0.843], ["Sc", 0.5339, 0.2069, 0.514], ["O", 0.0857, 0.8438, 0.7611], ["O", 0.6226, 0.3179, 0.8956], ["O", 0.8974, 0.5832, 0.8161], ["O", 0.5106, 0.8762, 0.8846], ["Sc", 0.9151, 0.0847, 0.5299], ["O", 0.0757, 0.3951, 0.7692], ["O", 0.8654, 0.8106, 0.7716], ["O", 0.5886, 0.4179, 0.8149], ["Sc", 0.3774, 0.8235, 0.668], ["Sc", 0.0501, 0.8279, 0.6976], ["O", 0.6707, 0.3277, 0.4966], ["O", 0.6068, 0.9392, 0.6047], ["O", 0.247, 0.9103, 0.7034], ["O", 0.7392, 0.7359, 0.9126], ["Sc", 0.6309, 0.6046, 0.9196], ["Sc", 0.781, 0.7077, 0.7256], ["Sc", 0.4588, 0.9991, 0.5834], ["O", 0.8906, 0.2149, 0.4941], ["O", 0.3972, 0.8721, 0.9738], ["O", 0.4126, 0.7591, 0.7234], ["Sc", 0.1996, 0.2837, 0.7576], ["Sc", 0.8577, 0.6842, 0.8692], ["O", 0.2209, 0.1551, 0.7187], ["O", 0.5494, 0.1446, 0.5715], ["Sc", 0.1209, 0.0316, 0.9206], ["O", 0.0351, 0.1484, 0.9478], ["O", 0.4895, 0.3546, 0.5468], ["O", 0.1522, 0.0594, 0.6261], ["O", 0.9919, 0.6824, 0.9103], ["O", 0.9561, 0.5999, 0.7341], ["O", 0.1426, 0.5289, 0.5887], ["Sc", 0.9879, 0.0438, 0.6507], ["Sc", 0.2731, 0.0946, 0.665], ["O", 0.8285, 0.0342, 0.8051], ["Sc", 0.5839, 0.307, 0.6], ["O", 0.1989, 0.1623, 0.8854], ["O", 0.4616, 0.1151, 0.9201], ["O", 0.4946, 0.551, 0.8911], ["O", 0.1451, 0.5789, 0.9616], ["Sc", 0.995, 0.6963, 0.7839], ["O", 0.3827, 0.3462, 0.4688], ["O", 0.0927, 0.485, 0.6734], ["Sc", 0.8821, 0.2005, 0.8277], ["O", 0.26, 0.2488, 0.6373], ["O", 0.7646, 0.8319, 0.844], ["Sc", 0.7926, 0.3901, 0.9052], ["Sc", 0.8943, 0.8086, 0.6204], ["Sc", 0.0667, 0.3161, 0.5076], ["O", 0.1717, 0.4542, 0.5049], ["Sc", 0.1588, 0.0105, 0.7439], ["O", 0.5648, 0.6232, 0.5613], ["O", 0.0751, 0.0674, 0.7923], ["O", 0.8955, 0.7649, 0.683], ["O", 0.9261, 0.8401, 0.5576], ["Hf", 0.2268, 0.3265, 0.8551], ["O", 0.5338, 0.555, 0.4842], ["O", 0.1417, 0.4826, 0.845], ["O", 0.1638, 0.6905, 0.7017], ["O", 0.9495, 0.4185, 0.4814], ["O", 0.5572, 0.8749, 0.8016], ["O", 0.2589, 0.4102, 0.7242], ["O", 0.1026, 0.867, 0.939], ["O", 0.0673, 0.9726, 0.8633], ["Sc", 0.3173, 0.2156, 0.9303], ["Sc", 0.677, 0.8764, 0.8937], ["O", 0.2135, 0.6705, 0.8763], ["O", 0.7781, 0.5352, 0.5247], ["O", 0.176, 0.7891, 0.5504], ["O", 0.2654, 0.0562, 0.9519], ["Sc", 0.9884, 0.4306, 0.8212], ["O", 0.7008, 0.0072, 0.9318], ["O", 0.3814, 0.7813, 0.4773], ["O", 0.4046, 0.0841, 0.4984], ["Sc", 0.613, 0.476, 0.5294], ["O", 0.9958, 0.7758, 0.8379], ["Sc", 0.1061, 0.8021, 0.8831], ["O", 0.6231, 0.1806, 0.9797], ["Sc", 0.4053, 0.8719, 0.8313], ["O", 0.5945, 0.6439, 0.9775], ["Sc", 0.007, 0.2761, 0.9059], ["O", 0.2906, 0.9377, 0.8735], ["O", 0.9932, 0.6523, 0.6259], ["O", 0.284, 0.9408, 0.7917], ["O", 0.8316, 0.3569, 0.8082], ["O", 0.1605, 0.3678, 0.9131], ["O", 0.3425, 0.5599, 0.5493], ["O", 0.7165, 0.3801, 0.5747], ["O", 0.9009, 0.7427, 0.4807], ["O", 0.8644, 0.4619, 0.6279], ["O", 0.7332, 0.5449, 0.8671], ["O", 0.9506, 0.4484, 0.8851], ["Hf", 0.2712, 0.596, 0.8282], ["Sc", 0.1791, 0.6037, 0.5363], ["Sc", 0.981, 0.9358, 0.8094], ["Sc", 0.8272, 0.3664, 0.5207], ["O", 0.2623, 0.7691, 0.6286], ["Sc", 0.849, 0.29, 0.6085], ["O", 0.3844, 0.9824, 0.6395], ["O", 0.9519, 0.9648, 0.4883], ["O", 0.0472, 0.8756, 0.6368], ["Sc", 0.2293, 0.1037, 0.5175], ["Sc", 0.5927, 0.7769, 0.5923], ["O", 0.3558, 0.3322, 0.9746], ["Sc", 0.7091, 0.5424, 0.6254], ["Sc", 0.5367, 0.7393, 0.7631], ["Sc", 0.1684, 0.6279, 0.6409], ["O", 0.3124, 0.5295, 0.6433], ["O", 0.8419, 0.9745, 0.6315], ["Sc", 0.1276, 0.211, 0.5966], ["O", 0.1435, 0.1814, 0.4692], ["O", 0.7243, 0.4871, 0.9459], ["O", 0.1713, 0.6342, 0.7809], ["Sc", 0.7149, 0.0691, 0.6094], ["O", 0.1304, 0.6901, 0.4775], ["O", 0.8416, 0.223, 0.8822], ["O", 0.3757, 0.3022, 0.8841], ["O", 0.9673, 0.3519, 0.5609], ["Hf", 0.5001, 0.4076, 0.8644], ["Sc", 0.398, 0.9563, 0.9204], ["O", 0.0699, 0.1196, 0.548], ["Sc", 0.3262, 0.3988, 0.5252], ["O", 0.2899, 0.9954, 0.5629], ["Sc", 0.1867, 0.8968, 0.6025], ["Sc", 0.8139, 0.6967, 0.5342], ["O", 0.2296, 0.2645, 0.5443], ["O", 0.4918, 0.7192, 0.6331]]}, "definitions": "The barrier for holes is the channel's valence edge less the insulator's, and that for electrons is the insulator's conduction edge less the channel's. By our own rule, the glass's valence edge passes over one filled level for every 20 anions, which in oxides usually puts it 0.2 to 0.7 eV under the highest, and with nitrogen can put it further. Its conduction edge passes over up to as many empty levels that are spread over fewer than ten atoms.", "run_times": ["r²SCAN and HSE06 on the channel's crystal in our DFT code (8 atoms): 28 s on 16 vCPUs (AMD EPYC).", "melt, quench and vibrations of the glass with PET-MAD, 6 runs (102 atoms): 848 to 882 s each on 4 vCPUs (Intel Xeon).", "r²SCAN relaxation of the glass in our DFT code, 6 runs (102 atoms): 96 to 300 s each on 16 vCPUs (AMD EPYC, Intel Xeon).", "levels of the glass in our DFT code, once with HSE06 and twice with dielectric-dependent PBE0, 6 runs (102 atoms): 408 to 604 s each on 16 vCPUs (AMD EPYC, Intel Xeon).", "melt and quench of the insulator on the channel with PET-MAD, 10 runs (248 atoms): 587 to 1,002 s each on 16 vCPUs (AMD EPYC, Intel Xeon).", "r²SCAN relaxation of the stack in our DFT code, 10 runs (248 atoms): 270 to 643 s each on 16 vCPUs (AMD EPYC, Intel Xeon)."]}